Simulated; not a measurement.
{"formula": "Ca3Pd3Al8", "space_group": "C2/m", "property": "orbital make-up of the electronic states", "method": {"name": "r²SCAN, with Löwdin's projections of the states", "program": "our DFT code", "known_error": "In our tests on 61 crystals, our DFT code and VASP agreed within 0.05 eV on a centre and 1 point on a share nine times in ten, but another choice of orbitals often changes a share by 10 to 60% of itself, and typically moves a centre by 0.1 eV, or by 0.3 for an early metal's d and 0.7 for a metal's p."}, "notes": ["Our DFT code projects the states on free atoms' orbitals, made orthogonal by Löwdin's method, and our own script averages over energy, so counts and shares are approximate.", "A shell's centre is the mean energy of the middle 80% of its filled states, over all its element's atoms, and its marks are the means around their 10% and 90% points. Its count includes its share of the bonds, so a formally empty shell has one too.", "Energies are from the Fermi level, and states are counted down to −12 eV, or −17 for Al 3p. A shell may have gaps between its marks, so its centre is a mean and needn't be a level. Weight in a distant band can pull a mark far out, and the centre too.", "Densities of states are of both spins, and are converged to about 5%, except beside narrow peaks and in dips. Those at the Fermi level are averaged over about 0.1 eV, so beside a steep edge they take in its tail.", "The rest of the states lies in shells that aren't named, such as most elements' outer s, or in no orbital, as between the atoms. Most metals' empty p shells aren't projected on, so their neighbours' counts and shares take in part of that weight.", "The empty d shell of Ca is projected on for the shares, and not for the counts.", "The d shell of Ca is wide enough to take in part of the neighbours' states, so its weight at the Fermi level can be too high."], "values": {"filled_shells": {"Pd 4d": {"electrons_per_atom": 9.4, "centre_eV": -3.92, "lower_mark_eV": -5.2, "upper_mark_eV": -2.6}, "Al 3p": {"electrons_per_atom": 2.4, "centre_eV": -3.05, "lower_mark_eV": -6.7, "upper_mark_eV": -0.6}}, "states_at_the_fermi_level_per_eV_per_atom": 0.25, "mean_states_per_eV_per_atom_in_ranges_from_the_fermi_level": {"−1.5 to 0 eV": 0.38, "−0.3 to 0 eV": 0.25, "0 to 0.3 eV": 0.33, "0 to 1.5 eV": 0.38}, "shares_at_the_fermi_level_percent": {"Al 3p": 54, "Ca 3d": 21, "Pd 4d": 9, "the rest": 16}, "states_at_the_fermi_level_per_eV_per_atom_of_its_element": {"Ca 3d": 0.25, "Pd 4d": 0.11, "Al 3p": 0.24}}, "structure": {"cell": {"a": 15.733, "b": 4.44, "c": 9.014, "beta": 123.37}, "sites": [["Ca", "2a", 0, 0, 0], ["Ca", "4i", 0.2877, 0, 0.2976], ["Pd", "2c", 0, 0, 0.5], ["Pd", "4i", 0.3345, 0, 0.0011], ["Al", "4i", 0.1344, 0, 0.4231], ["Al", "4i", 0.1394, 0, 0.8428], ["Al", "4i", 0.3446, 0, 0.7225], ["Al", "4i", 0.4951, 0, 0.325]], "relaxed_in": "r²SCAN", "starting_structure": "a calculated one from the Alexandria database"}, "ground_state": {"method": "r²SCAN", "program": "our DFT code", "energy_above_hull_meV_per_atom": 67, "magnetic_order": "none"}, "notes_on_the_results": {"notes": ["Within 1.5 eV of the Fermi level the density of states, per eV and atom and averaged over about 0.1 eV, is highest (0.47) at +1.45 eV. Within 1.5 eV of the Fermi level it is lowest (0.24) at −0.15 eV."]}, "run_times": {"this_property": ["Our DFT code, r²SCAN single point with density of states, 2 runs (14 atoms, 9×9×9 k-mesh, 17×17×17 k-mesh for the density of states): 2.3 to 2.4 min each on 16 vCPUs (AMD EPYC).", "Of these, the runs added for the analysis of the shells (methods run: r²SCAN) used 37 vCPU-minutes.", "Of these, the runs added for the analysis of the Fermi level (methods run: r²SCAN) used 38 vCPU-minutes.", "A calculation may also rest on runs that weren't added for it."]}}